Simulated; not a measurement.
{"formula": "ZrRuSi", "space_group": "P-62m", "property": "optical response and colour of a metal", "method": {"name": "r²SCAN", "program": "dft", "known_error": "In our tests on 21 metals, its reflectance near 633 nm missed the measured one by 4 percentage points in the median, but by 19 to 28 in copper, TiN and AuAl₂, and in an earlier test by 38 in VN."}, "notes": ["The spectrum is that of independent particles, without local fields or spin–orbit coupling. The free electrons' damping isn't calculated, but taken as 0.1 eV. The transitions between bands are smeared by 0.1 eV, and their lifetimes, which would smooth peaks and dips, are left out.", "A reflectance is a flat surface's at normal incidence, and the colour is that of its mirror reflection in daylight. They and ε are means over polarisations. The film is free-standing and has that mean ε, and the sunlight is AM1.5G. The sphere is far smaller than the wavelength, and a value for a range is a mean over photon energy.", "The lowest plasmon is taken as the first energy at which ε₁ rises through zero with an ε₂ under 2, or under 5 if that zero is sharp. The strongest peak of energy loss can lie far higher. Over 8 eV ε₁ often grazes zero, so the plasmon can be many eV wide, and another zero could have counted. Its energy hasn't been tested against measurement.", "The remaining notes are on the crystal's structure and ground state.", "A real form can lie above another if it is made at high pressure or temperature. DFT can also misrank two forms, as r²SCAN puts rutile above anatase, and hcp Co above bcc."], "structure": {"cell": {"a": 6.676, "c": 3.701}, "sites": [["Zr", "3f", 0.4146, 0, 0], ["Ru", "3g", 0.7558, 0, 0.5], ["Si", "1a", 0, 0, 0], ["Si", "2d", "1/3", "2/3", 0.5]], "relaxed_in": "r²SCAN", "starting_structure": "a measured one from the Crystallography Open Database"}, "values": {"unscreened_plasma_energy_of_free_electrons_eV": 4.05, "least_unscreened_plasma_energy_over_polarisations_eV": 2.13, "polarisation_of_plasmon_and_onset": "along c", "lowest_plasmon_eV": 20.11, "interband_onset_eV": null, "reflectance_percent": {"450 nm": 52, "550 nm": 54, "633 nm": 54, "650 nm": 54}, "permittivity_at_633_nm": {"ε1": 12, "ε2": 27}, "interband_ε2": {"0.5 eV": 17, "0.75 eV": 22, "1 eV": 21, "1.25 eV": 23, "1.5 eV": 18, "2 eV": 27, "3 eV": 21, "5 eV": 10}, "colour_CIELAB": {"L*": 78, "a*": 0, "b*": 1, "C*": 1}, "sunlight_absorbed_by_an_opaque_piece_percent": 45, "daylight_through_a_10_nm_film_percent": 17, "width_of_hyperbolic_range_eV": 0.64, "absorption_of_a_small_sphere_in_water_um2_per_um3": {"400 to 700 nm": 10, "700 to 1350 nm": 4.6}, "mean_interband_ε2_from_800_to_2500_nm": 21}, "ground_state": {"method": "r²SCAN", "program": "dft", "energy_above_hull_meV_per_atom": 10, "magnetic_order": "none"}, "notes_on_the_results": {"notes": ["The free electrons' plasma energy is 4.05 eV (2.1 across c and 6.3 along c). The plasmon is given for light polarised along c, where the crystal conducts best. That polarisation's ε₁ first rises through zero at 1.47 eV, but with an ε₂ of 11 that is too damped to count as a plasmon. The lowest zero that is sharp, or has little loss, is the plasmon at 20.11 eV.", "Up to 8 eV, the mean ε₂ of the transitions between bands has local peaks of 25 at 1.2 eV, 26 at 2.0 eV and 8.6 at 7.1 eV. For light polarised along c, the ε₂ of the transitions between bands is already over 1 at 0.3 eV, the lowest energy that is looked at, so no onset is given. A clear window, in which it stays under 1 just above the plasmon, is looked for only where the plasmon lies under 5 eV.", "At 633 nm, depending on the polarisation, it reflects 56% across c and 50% along c, a contrast of 6 points.", "Between 0.5 and 5 eV, a small sphere of it in water absorbs with its most prominent peak at 1.40 eV, where its cross-section for each volume is 7.3 μm² per μm³ and ε is −3.2 + 11i for the polarisation that absorbs most. By 5 eV that cross-section has risen further, to 54. The sphere's plasmon needs ε₁ near −3.5 and a small ε₂.", "From 0.45 eV to 1.09 eV the crystal is hyperbolic: ε₁ is negative for one polarisation and positive for another, and in both larger in size than ε₂. The loss matters least at 0.54 eV, where ε is 26 + 19i across c and −109 + 46i along c. Its lower end is set by the positive ε₁, where ε is 17 + 17i across c. Its upper end is set by the positive ε₁, where ε is 29 + 29i across c.", "The remaining notes are on the crystal's structure and ground state.", "The crystal lies 10 meV per atom above another structure of this formula, one built by analogy with a form of HfRuSi, in space group Ima2."]}, "run_times": {"this_property": ["r²SCAN single point with independent-particle optics (9 atoms, 588 k-points, 74 empty bands): 24 min on 4 vCPUs (AMD EPYC)."]}}